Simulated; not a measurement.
{"material": "amorphous Al₇₀Si₃₀ oxynitride with 32% N", "nominal_atomic_percent": {"Al": 28.9, "N": 18.79, "O": 39.93, "Si": 12.38}, "how_its_cells_were_made": "The learned potential PET-MAD-S 1.6 cooled 6 melts of about 99 atoms (starting temperature 3600 to 4200 K) at 78 to 92 K/ps, with its pressure corrected to DFT's, to 45% of their starting temperature, and then to 300 K in a few ps. VASP, in r²SCAN+rVV10 without spin, then relaxed each glass's atoms and volume at 0 K. Springs kept the hot anions from pairing. So fast a quench leaves more disorder than a real glass has, and the composition may really crystallise or unmix.", "cell": "Number 1 of 6. One cell's values scatter about the glass's.", "atoms_in_the_cell": {"Al": 28, "N": 18, "O": 39, "Si": 12}, "structure": {"method": "A learned potential's quench, last relaxed in r²SCAN+rVV10 by our DFT code.", "cubic_cell_side_angstrom": 10.141, "positions_angstrom": {"Al": [[7.95, 8.22, 5.28], [9.82, 6.42, 5.48], [0.29, 8.73, 3.67], [2.28, 8.3, 5.91], [6.14, 3.65, 9.16], [6.59, 2.33, 1.49], [1.95, 1.1, 5.14], [5.12, 8.88, 1.5], [5.15, 9.58, 4.52], [3.01, 2.88, 8.05], [1.2, 5.15, 9.85], [8.98, 8.69, 8.09], [6.42, 0.23, 6.72], [9.91, 9.7, 0.32], [4.4, 6.62, 4.0], [5.74, 4.35, 6.53], [8.46, 4.3, 0.61], [8.92, 4.33, 7.79], [5.21, 0.89, 9.17], [1.26, 2.54, 0.71], [0.26, 3.54, 5.11], [9.0, 6.85, 9.96], [5.6, 5.71, 1.35], [1.57, 5.57, 7.1], [6.09, 2.52, 4.5], [3.81, 1.65, 2.57], [8.87, 2.79, 2.82], [7.45, 5.16, 3.83]], "N": [[1.38, 5.32, 1.61], [6.39, 8.65, 5.99], [7.69, 7.71, 8.98], [2.52, 1.56, 6.79], [8.77, 9.55, 4.06], [3.36, 0.45, 3.97], [2.0, 6.28, 8.68], [3.25, 5.14, 3.85], [3.36, 1.09, 9.18], [6.22, 9.33, 2.91], [1.1, 0.76, 0.54], [0.13, 8.18, 9.4], [10.08, 4.82, 6.44], [4.02, 8.06, 5.29], [3.74, 0.12, 1.52], [9.54, 4.38, 3.67], [9.47, 5.12, 9.39], [2.27, 8.95, 7.59]], "O": [[1.43, 9.01, 2.43], [7.1, 4.32, 7.72], [1.84, 3.5, 9.41], [0.19, 6.94, 3.67], [9.26, 7.92, 6.47], [5.08, 7.52, 8.12], [4.79, 0.05, 7.5], [4.05, 4.99, 1.24], [7.48, 3.76, 2.23], [5.76, 9.5, 9.95], [1.25, 9.43, 5.01], [8.1, 6.54, 4.76], [5.57, 7.33, 0.63], [5.94, 5.98, 3.09], [5.26, 5.98, 5.98], [8.0, 2.02, 4.29], [6.65, 4.9, 0.2], [8.28, 0.32, 6.49], [0.11, 1.66, 5.04], [1.95, 3.01, 4.62], [3.89, 7.98, 2.71], [6.73, 1.33, 8.16], [9.21, 2.57, 7.76], [8.8, 8.99, 1.53], [9.83, 3.09, 1.33], [6.84, 4.05, 5.05], [5.86, 0.95, 5.23], [8.89, 0.22, 9.08], [1.46, 6.78, 5.85], [4.75, 3.57, 8.04], [7.92, 1.2, 1.98], [8.9, 6.0, 1.58], [2.64, 2.93, 1.99], [7.82, 2.73, 9.9], [2.75, 4.35, 6.65], [4.61, 3.28, 5.36], [5.41, 2.32, 2.85], [2.7, 8.64, 10.09], [5.48, 2.28, 0.15]], "Si": [[6.1, 7.96, 9.32], [0.03, 5.63, 2.62], [3.18, 3.99, 5.1], [8.83, 0.84, 5.07], [2.94, 9.36, 2.8], [1.8, 7.93, 8.9], [8.28, 1.68, 8.68], [2.63, 0.12, 0.22], [3.13, 0.28, 7.66], [7.8, 9.77, 2.57], [2.84, 4.66, 2.23], [5.19, 7.55, 6.49]]}}, "density": {"method": "The volume that VASP's r²SCAN+rVV10 gave after the learned potential's quench.", "known_error": "It was 4% from the measured density (root mean square) in 45 oxide glasses and dense films.", "g_per_cm3": 3.13}, "thermal_conductivity": {"method": "Calculated by the harmonic theory of Allen and Feldman, in r²SCAN+rVV10 without spin, by our plane-wave PAW DFT code. That relaxed the cell's atoms again at its volume, to 0.003 eV/Å, and found its force constants by perturbation theory, at 500 eV and Γ. They were interpolated to 4×4×4 wavevectors, with the long-ranged forces of the Born charges. A mode's diffusivity sums its couplings to the others by the heat flux, and we gave that sum's delta function a Gaussian's standard deviation of 1.7 meV, which is four spacings of the lower half of the modes. The modes have Bose–Einstein statistics, and the structure is frozen at every temperature. Anharmonicity, the long free paths of sound waves, any electrons' heat and a film's interfaces are left out.", "known_error": "It usually reads low, and it failed its check on films. For about 55 bulk oxide glasses at room temperature, it gave a median 0.8 of the measured value, and 0.65 to 1.1 for eight in ten. About a quarter of those were measured as diffusivities, which we multiplied by our own heat capacities. For 19 oxide and nitride films the median was 0.8 too, but that range was 0.5 to 1.6, and it predicted the changes between one laboratory's films no better than assuming none. In–Zn and In–Ga–Zn oxides read 0.45 to 0.75, and no oxide of Hf or Zr could be checked. Other temperatures are nearly unchecked, and the cold values can be much lower still, as Si₃N₄'s was at 100 K.", "cautions": ["Some of these results are doubtful; see the notes after them."], "at_300_k_w_per_m_k": 1.5, "along_x_y_and_z_at_300_k_w_per_m_k": [1.42, 1.51, 1.58], "by_temperature_w_per_m_k": {"100 K": 0.573, "150 K": 0.912, "200 K": 1.17, "250 K": 1.36, "300 K": 1.5, "400 K": 1.68, "500 K": 1.79, "600 K": 1.86}, "notes_on_the_results": {"cautions": ["In this cell, halving or doubling the Gaussian changes the value at 100 K by 16%."]}}, "dielectric_response": {"method": "Perturbation theory in r²SCAN+rVV10 by our DFT code, on a shifted 2×2×2 mesh, with the ions' part from the harmonic modes at Γ. One soft mode can dominate that part in a cell.", "known_error": "These weren't themselves checked against measurements. In 356 oxide cells both constants were a median 2% above those of a method in VASP, whose static constant erred by about 25% against measured oxides. That one was 1.6 to 1.8 times too high for five of nine films with much La or Zr, and only 0.4 to 0.6 of the four highest measured constants, those of Nb₂O₅, SrTa₂O₆, LaLuO₃ and a bismuth borate.", "electronic_dielectric_constant": 3.21, "static_dielectric_constant": 8.31, "mean_born_charges_e": {"Al": 2.8, "N": -2.23, "O": -1.94, "Si": 3.11}}, "run_times": ["r²SCAN+rVV10 relaxation, perturbation theory with a field and Allen–Feldman sums in our DFT code (97 atoms): 330 s on 16 vCPUs (AMD EPYC)."]}